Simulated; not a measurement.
{"formula": "CsAl(SO4)2", "space_group": "P-3m1", "property": "Seebeck coefficient against doping and temperature", "of": {"carriers": "holes"}, "method": {"name": "Boltzmann equation at a constant relaxation time, on r²SCAN's bands with spin–orbit coupling", "program": "The DFT code and BoltzTraP2 26.3.1", "known_error": "In our only tests with gaps over 1 eV in r²SCAN, on three oxides and TiCoSb, whose gaps reach 2.2 eV, it fell short of all 14 measured coefficients, typically by a third. Our checks add no k-points between the lines that a note describes, so a value can occasionally be off by several times what they show, above all where many bands cross near an edge, as in a supercell."}, "notes": ["Each mass is that of one parabolic band with as many holes and the same conductivity or Seebeck coefficient.", "The values without an axis are for grains of all orientations side by side.", "While one sign of carrier conducts, the coefficient depends on how the relaxation time changes with energy, and not on its length. The second set of values has scattering in proportion to the density of states, which in doped crystals missed measurements by more, nearly always falling short, and sometimes had the wrong sign.", "Doping only moves the Fermi level in the static crystal's bands, which is crude at 10²¹ per cm³. Phonon drag and polarons are left out, and whether the crystal can be so doped or so heated isn't calculated.", "The remaining notes are on the crystal's structure and ground state.", "The gap in r²SCAN is typically 20 to 30% too narrow, by our tests."], "caution": "Some of these results are doubtful; see the notes after them.", "values": {"net_doping_per_cm3": [1e+18, 1e+19, 1e+20, 1e+21], "seebeck_coefficient_microvolt_per_K": {"300 K": [794, 596, 398, 207], "600 K": [844, 646, 447, 248], "900 K": [863, 664, 466, 266]}, "seebeck_coefficient_with_scattering_by_density_of_states_microvolt_per_K": {"300 K": [708, 510, 316, 157], "600 K": [829, 630, 433, 243], "900 K": [865, 666, 468, 271]}, "seebeck_coefficient_by_axis_microvolt_per_K": {"a": {"300 K": [794, 595, 398, 208], "600 K": [847, 648, 450, 250], "900 K": [865, 667, 468, 268]}, "c": {"300 K": [798, 599, 400, 193], "600 K": [815, 616, 417, 214], "900 K": [829, 631, 432, 230]}}, "conductivity_over_relaxation_time_1e18_per_ohm_m_s": {"300 K": [0.007, 0.07, 0.69, 6.5], "600 K": [0.0055, 0.055, 0.55, 5.3], "900 K": [0.0046, 0.046, 0.46, 4.5]}, "conductivity_over_relaxation_time_by_axis_1e18_per_ohm_m_s": {"a": {"300 K": [0.0095, 0.095, 0.95, 8.9], "600 K": [0.0076, 0.076, 0.76, 7.4], "900 K": [0.0065, 0.065, 0.65, 6.3]}, "c": {"300 K": [0.0019, 0.019, 0.19, 1.8], "600 K": [0.0013, 0.013, 0.13, 1.2], "900 K": [0.00093, 0.0093, 0.093, 0.87]}}, "fermi_level_below_the_valence_band_top_eV": {"300 K": [-0.17, -0.11, -0.05, 0.02], "600 K": [-0.4, -0.28, -0.16, -0.04], "900 K": [-0.64, -0.46, -0.28, -0.1]}, "conductivity_mass_in_electron_masses": {"300 K": [4.0, 4.0, 4.1, 4.3], "600 K": [5.1, 5.1, 5.1, 5.3], "900 K": [6.1, 6.1, 6.1, 6.3]}, "seebeck_mass_in_electron_masses": {"300 K": [10, 10, 10, 10], "600 K": [7.6, 7.6, 7.5, 7.2], "900 K": [5.8, 5.8, 5.8, 5.5]}, "highest_power_factor_over_relaxation_time_1e10_W_per_m_K2_s": {"300 K": 28, "600 K": 33, "900 K": 32}, "doping_at_that_power_factor_per_cm3": {"300 K": 1e+21, "600 K": 1e+21, "900 K": 1e+21}, "seebeck_coefficient_at_that_power_factor_microvolt_per_K": {"300 K": 207, "600 K": 248, "900 K": 266}, "gap_of_these_bands_eV": 6.4}, "structure": {"cell": {"a": 5.01, "c": 8.535}, "sites": [["Cs", "1a", 0, 0, 0], ["Al", "1b", 0, 0, 0.5], ["S", "2d", "1/3", "2/3", 0.3111], ["O", "2d", "1/3", "2/3", 0.1412], ["O", "6i", 0.1731, 0.8269, 0.3687]], "relaxed_in": "r²SCAN", "starting_structure": "a calculated one from the Materials Cloud three-dimensional crystals database, as copied in the data set Massive Atomic Diversity"}, "ground_state": {"method": "r²SCAN", "program": "dft", "energy_above_hull_meV_per_atom": 31, "magnetic_order": "none"}, "notes_on_the_results": {"notes": ["The bands have a gap of 6.40 eV, against a gap of 6.40 eV without spin–orbit coupling.", "Within 0.3 eV of their top, the valence bands have maxima at Γ (one valley) and at A (one valley, shared by 2 bands, 0.03 eV lower). Valleys with a barrier of under 15 meV between them count as one. Where two bands cross, the interpolation can make the crossing look like a valley.", "The sums count the calculated bands' states within 1.2 eV of the band edges, with BoltzTraP2's limit on the Fermi function's argument (fd._FD_XMAX) set to 60. For the second set, our script finds the mean squared velocity at each energy in bins of 0.005 meV, on up to eight randomly shifted k-meshes.", "BoltzTraP2 interpolated the bands from 320 k-points that symmetry leaves distinct, and misses further points near the edges by about 1 meV. The crystal's lattice planes lie up to 8.5 Å apart, so each k-point near a band edge was put on a line of 12 across the zone, at right angles to those planes. As a check, the sums were repeated with lines of half as many, and with a Fourier series that is smoother from one line to the next, each time with other random shifts. That changes the given tables of Seebeck coefficients and conductivities by 2% or less, with a coefficient's size taken as at least 86 μV/K and at most 500.", "The highest power factor is sought among the dopings of 10¹⁷ to 10²¹ per cm³ that give the coefficient the carriers' own sign, and leave the Fermi level within 0.5 eV of the gap. At 300, 600 and 900 K it is still rising at one of those limits.", "The remaining notes are on the crystal's structure and ground state.", "The crystal lies 31 meV per atom above another structure of this formula, one from OQMD in space group P-3."]}, "run_times": {"this_property": ["r²SCAN+SOC single point with band energies, 3 runs (12 atoms, 75 k-points): from 7 s (bands at 12 k-points) to 17 s (bands at 96 k-points) on 16 vCPUs (AMD EPYC), summing to 33 s.", "r²SCAN+SOC single point with band energies (12 atoms, 75 k-points, bands at 219 k-points): 56 s on 16 vCPUs (Intel Xeon).", "BoltzTraP2, band interpolation and Boltzmann transport, 3 runs (12 atoms, 8 bands): from 30 s (320 irreducible k-points) to 35 s (194 irreducible k-points) on 4 vCPUs (AMD EPYC), summing to 97 s.", "BoltzTraP2, band interpolation and search for valleys (12 atoms, 8 bands, 107 irreducible k-points): 3 s on 4 vCPUs (AMD EPYC).", "Together these used 30 vCPU-minutes."]}}